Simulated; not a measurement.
{"formula": "CaYMg6", "space_group": "Amm2", "property": "relaxed structure and formation energy", "method": {"name": "r²SCAN", "program": "dft", "known_error": "On alloys and other crystals with few anions or none in our tests, it missed measured formation enthalpies by 0.05 eV per atom and volumes by 1.5% on average. Its competing phases and elements may have used any of our builds. Put on one zero, their energies agreed within 0.13 meV per atom in nine of ten, but about one magnetic run in fifty ended in another state."}, "notes": ["A learned potential took the relaxation's first steps, and DFT finished it. No distortion of lower symmetry was looked for, except any that an order of spins or orbitals brings, so the crystal may be unstable against one.", "The hull is built from a list of measured and predicted phases of these elements, in the same method. Most of those were relaxed by a learned potential and then loosely by DFT, which in a few left the potential's cell as it was.", "In our tests the cohesive energies of 22 transition metals missed by 0.4 eV per atom on average, and a compound carries its elements' errors in proportion.", "The states at the Fermi level are averaged over about 0.1 eV.", "A label such as Mg1 counts that element's sites, in the structure's order.", "The formation energy is relative to fcc Ca, hcp Y (ferromagnetic in r²SCAN, unlike the real metal; the moments lower that metal by about 40 meV per Y atom) and hcp Mg.", "The relaxed crystal is itself among the listed phases, one from the Materials Project."], "caution": "Some of these results are doubtful; see the notes after them.", "values": {"formation_energy_eV_per_atom": -0.063, "energy_above_hull_meV_per_atom": 38, "cohesive_energy_eV_per_atom": 2.12, "band_gap_eV": 0.0, "states_at_fermi_level_per_eV_per_atom": 0.66, "unenhanced_sommerfeld_coefficient_mJ_per_K2_per_mol_of_atoms": 1.56, "density_g_per_cm3": 2.2, "volume_Å3_per_atom": 25.92, "magnetic_order": "none", "dimensions_of_bonding": 3, "is_polar": true, "nearest_neighbours_Å": {"Mg–Mg": 3.17, "Y–Mg": 3.29, "Ca–Mg": 3.32}, "neighbours": {"Ca": "12 Mg at 3.32 to 3.44 Å [anticuboctahedron]", "Y": "12 Mg at 3.29 to 3.44 Å [anticuboctahedron]", "Mg1": "8 Mg (4 at 3.19, 2 at 3.32 and 2 at 3.41 Å), 2 Y at 3.31 Å and 2 Ca at 3.44 Å [anticuboctahedron]", "Mg2": "8 Mg (4 at 3.19, 2 at 3.23 and 2 at 3.50 Å), 2 Ca at 3.35 Å and 2 Y at 3.44 Å [anticuboctahedron]", "Mg3": "8 Mg at 3.19 to 3.62 Å, 2 Y at 3.29 Å and 2 Ca at 3.35 and 3.38 Å [anticuboctahedron]", "Mg4": "8 Mg at 3.17 to 3.71 Å, 2 Ca at 3.32 Å and 2 Y at 3.36 and 3.38 Å [anticuboctahedron]"}, "lowest_mixture_of_other_formulas": [{"formula": "Y2Mg7", "space_group": "Cmcm", "share_of_atoms": 0.562, "formation_energy_eV_per_atom": -0.092, "structure_is_by_analogy": true}, {"formula": "CaMg2", "space_group": "P6_3/mmc", "share_of_atoms": 0.375, "formation_energy_eV_per_atom": -0.131, "structure_is_from": "the Materials Project"}, {"formula": "Mg", "share_of_atoms": 0.062}], "energy_above_that_mixture_meV_per_atom": 38}, "structure": {"cell": {"a": 5.214, "b": 6.88, "c": 11.563}, "sites": [["Ca", "2a", 0, 0, 0], ["Y", "2b", 0.5, 0, 0.317], ["Mg", "2a", 0, 0, 0.493], ["Mg", "2b", 0.5, 0, 0.8178], ["Mg", "4d", 0, 0.2368, 0.7435], ["Mg", "4e", 0.5, 0.2302, 0.5748]], "relaxed_in": "r²SCAN", "before_relaxation": {"source": "a calculated one from the Materials Project", "space_group": "Amm2", "cell": {"a": 5.226, "b": 6.951, "c": 11.425}, "sites": [["Ca", "2a", 0, 0, 0], ["Y", "2b", 0.5, 0, 0.3101], ["Mg", "2a", 0, 0, 0.489], ["Mg", "2b", 0.5, 0, 0.8139], ["Mg", "4d", 0, 0.2356, 0.7429], ["Mg", "4e", 0.5, 0.2306, 0.5672]]}}, "notes_on_the_results": {"notes": ["Learned potentials relaxed some other structures of this formula and put them higher, and DFT didn't calculate them, so one may still be lower. The nearest is in space group P4/mmm, and is estimated to lie about 20 meV per atom higher.", "No lower state came from starting with parallel or opposed spins."]}, "run_times": {"relaxation_and_ground_state": ["r²SCAN single point, 9 runs (8 atoms): from 10 s (160 k-points, light settings) to 21 s (160 k-points, spin-polarised, light settings) on 4 vCPUs (AMD EPYC), summing to 2.2 min.", "r²SCAN single point, 5 runs (16 atoms, spin-polarised, light settings): from 11 s (75 k-points) to 19 s (126 k-points) on 16 vCPUs (AMD EPYC), summing to 67 s.", "r²SCAN relaxation, 2 runs (8 atoms): 16 s (192 k-points, 7 steps) and 18 s (420 k-points, 5 steps) on 16 vCPUs (AMD EPYC).", "r²SCAN single point with band energies (8 atoms, 252 k-points, bands at 176 k-points): 14 s on 16 vCPUs (AMD EPYC).", "Together these used 40 vCPU-minutes."]}}